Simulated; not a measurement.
{"formula": "Ba2Mg3In4", "space_group": "Cmce", "property": "plasma frequency and Fermi velocity", "method": {"name": "r²SCAN", "program": "The DFT code and BoltzTraP2 26.3.1", "known_error": "In our tests on 28 metals, its plasma frequencies missed the measured ones by 13% in the median and were mostly too high, most of all in the magnets Fe and FeSn, at 1.7 and 2.6 times the measured."}, "notes": ["BoltzTraP2 interpolated the bands from 3545 irreducible k-points. The sums over the Fermi surface are at 300 K, without spin–orbit coupling. The plasma frequency is Drude's, unscreened. All electrons are taken to have one mean free path λ, which isn't calculated. Correlations that make electrons heavier are left out."], "structure": {"cell": {"a": 6.648, "b": 18.245, "c": 8.824}, "sites": [["Ba", "8f", 0, 0.1018, 0.3948], ["Mg", "4a", 0, 0, 0], ["Mg", "8e", 0.25, 0.2682, 0.25], ["In", "8e", 0.25, 0.4312, 0.25], ["In", "8f", 0, 0.1722, 0.0013]], "relaxed_in": "r²SCAN", "starting_structure": "a calculated one from the Alexandria database"}, "values": {"plasma_frequency_eV": 3.29, "rms_fermi_velocity_1e5_m_per_s": 4.85, "resistivity_times_mean_free_path_1e-16_ohm_m2": 23.7, "lowest_plasma_frequency_eV": 2.72, "highest_plasma_frequency_eV": 3.95, "resistivity_times_mean_free_path_along_best_axis_1e-16_ohm_m2": 18.1, "resistivity_times_mean_free_path_along_worst_axis_1e-16_ohm_m2": 30.8}, "ground_state": {"method": "r²SCAN", "program": "dft", "energy_above_hull_meV_per_atom": 99, "magnetic_order": "none"}, "notes_on_the_results": {"notes": ["The plasma frequency is 3.95 eV along a, 3.09 along c and 2.72 along b, with a root mean square of 3.29. On their own k-mesh, these sums have 0.52 states per eV and atom at the Fermi level.", "The resistivity times λ is 18.1 × 10⁻¹⁶ Ω m² along a, 25.6 along c and 30.8 along b, with a harmonic mean of 23.7."]}, "run_times": {"this_property": ["r²SCAN single point with band energies, 12 runs (18 atoms, 96 k-points): from 12 s (bands at 34 k-points) to 4.6 min (bands at 1,773 k-points) on 16 vCPUs, summing to 18 min.", "BoltzTraP2, band interpolation and Boltzmann transport, 5 runs (18 atoms, 8 bands): from 2 s (34 irreducible k-points) to 8 s (1,283 irreducible k-points) on 4 vCPUs (AMD EPYC), summing to 18 s.", "BoltzTraP2, band interpolation and Boltzmann transport (18 atoms, 8 bands, 3,545 irreducible k-points): 36 s on 32 vCPUs (AMD EPYC).", "Together these used 5.1 vCPU-hours."]}}